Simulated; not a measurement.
{"property": "binding of a point defect to a dislocation", "host": "C", "host_structure": "diamond-cubic", "dislocation": "perfect 60° dislocation", "burgers_vector": "1/2⟨110⟩, 2.52 Å long", "line": "⟨110⟩", "glide_plane": "{111}", "form": "glide set, with a 5/7 ring and its core atoms paired along the line (rings as seen along the line)", "defect": "interstitial B", "series": ["Interstitials at the perfect 60° dislocation (glide set) in diamond, by defect", "Interstitial B at the dislocations of diamond, by dislocation", "Interstitial B at the perfect 60° dislocation (glide set) in diamond-cubic elements, by host"], "definition": "The defect's energy in the perfect crystal less that at its best place found at the core, each over the same cell without it, so that a positive value means attraction. The defect is defined by the atoms added and removed, and may take any shape. The main value has the Fermi level at the middle of each method's own gap, and on each side the charge that HSE06 makes stable there, among those found. The cores' own bands keep their filling.", "cell": "A periodic cell of 576 atoms, 10.1 Å long along the line, has two straight dislocations of opposite sign. Each lies 12 Å from the nearest other, and the cell was strained to cancel its mean stress, except along the line. They were begun undissociated, and the cell is too small for widely split partials. One dislocation takes the defect.", "method": "Plane-wave PAW DFT in our DFT code, at 0 K, with no vibrations or spin–orbit coupling. Every run has a cutoff of 330 eV (the middle of its fade, and below the program's default for many elements) and Gaussian smearing of 0.01 eV. r²SCAN relaxed the structures, at its own lattice. The values in HSE06 and a dielectric-dependent r²SCAN hybrid (17.3% exact exchange, which is 1/ε∞ in r²SCAN) are single points on those. Each supercell's energy follows our DFT code's search for lower electronic states, magnetic ones included. The reference is a perfect supercell of 576 atoms with the same length along the line. Forces are under 0.02 eV/Å, at the k-point (¼, ¼, ¼). Charged cells have Kumagai and Oba's correction, with r²SCAN's static permittivity (a mean of 5.8), and the two cells are aligned by the potential at the atoms farthest from the cores. A charge counts only where our own test finds its carriers bound to the defect, and not spread through the cell or along a core. A carrier that only a hybrid's own relaxation would trap is missed.", "search": "At the core the learned potential PET-MAD made 96 relaxations, from unlike hollows and other places and from random leaps. At each charge of the main search another learned potential relaxed 76 starts. In 216 more in all, the interstitial had changed places with a near atom. DFT relaxed 17 structures: the lowest of those, and at other charges its own lowest. The perfect crystal was searched likewise, with 24 in DFT.", "known_errors": "This kind of calculation missed its small check against measurements. In Si, r²SCAN binds neutral O 44% and neutral B 90% more strongly than measured, and neutral Au 53% more weakly, though measurements average over sites. A weaker check of sites, mostly against images of nitride alloys, passed with 9 of 10: in eight cases in GaN, AlN and diamond (four from one experiment) r²SCAN puts the solute on the observed side of the core, as its size alone would, and in GaN it picks the dislocation that gathers more Al, but not the one that gathers more Mg. Binding energies in other hosts, and the charge levels, are unchecked. In 15 repeats, a cell with 1.8 times the atoms changed r²SCAN's binding by 0.025 eV (3%) on average, and by up to 0.08 eV (20%) for a charged dopant in GaAs. In 5, a longer line changed it by 0.016 eV (1%) on average. In 29 random cases, two searches from different seeds, one twice as wide and neither with exchanges of atoms, gave main values within 0.05 eV in 25. For a vacancy and an interstitial in SiC they differed by 0.6 and 0.7 eV (19 and 66%). In 6 cases the energy at some charge differed by over 0.1 eV, so the other charges and the levels are less sure. On 67 bindings in 14 semiconductors, r²SCAN in VASP differed by 0.024 eV (2%) on average, and at most by 0.18 eV (43%), for Cu in InP. That leaves out five in which VASP ended in another spin state, and those in which it gave no value. In 58 tests of r²SCAN, PBEsol and RPBE on small cells, these settings gave forces within 0.5% of those at 600 eV with the default cores.", "charge": {"at_the_core": -1, "in_the_perfect_crystal": -1}, "binding_energy_eV": {"r²SCAN": 9.03, "HSE06": 9.1, "dielectric-dependent r²SCAN hybrid": 9.24}, "agreement": "All find attraction. They span 0.21 eV, or 2% of their mean size.", "by_charge": {"+3": {"r²SCAN at the core": "not calculated", "r²SCAN in the perfect crystal": "10 C at 1.60–1.87 Å, 0.0 μB, and metastable, as freeing carriers to a band gains 2.56 eV"}, "+2": {"r²SCAN at the core": "not calculated", "r²SCAN in the perfect crystal": "leaves holes in a band"}, "+1": {"r²SCAN at the core": "5 C at 1.61–2.00 Å, 0.0 μB", "r²SCAN in the perfect crystal": "4 C at 1.49–1.62 Å, 0.0 μB", "binding_eV": {"r²SCAN": 8.05, "HSE06": 7.99}}, "0": {"r²SCAN at the core": "5 C at 1.61–1.99 Å, 1.0 μB", "r²SCAN in the perfect crystal": "5 C at 1.53–1.90 Å, 1.0 μB", "binding_eV": {"r²SCAN": 8.72, "HSE06": 8.78}}, "−1": {"r²SCAN at the core": "4 C at 1.60–1.93 Å, 0.0 μB", "r²SCAN in the perfect crystal": "4 C at 1.59–1.62 Å, 0.0 μB", "binding_eV": {"r²SCAN": 9.03, "HSE06": 9.1}}, "−2": {"r²SCAN at the core": "4 C at 1.60–1.93 Å, 1.0 μB", "r²SCAN in the perfect crystal": "4 C at 1.59–1.61 Å, 1.0 μB, and metastable, as freeing carriers to a band gains 0.12 eV"}, "−3": {"r²SCAN at the core": "4 C at 1.60–1.94 Å, 0.0 μB, but not stable while the clean core is neutral, so the core itself may hold these carriers", "r²SCAN in the perfect crystal": "4 C at 1.59–1.61 Å, 0.0 μB, and metastable, as freeing carriers to a band gains 1.01 eV"}}, "charge_levels": {"about": "Transitions between the charges that count, in eV above the perfect crystal's valence edge, so with no shallow, hydrogen-like ones. HSE06 has only the charges that r²SCAN makes stable, or nearly so, in or near its gap, at the core or in the crystal. The core's are given only within the window in which the clean core stays neutral, as judged by the clean array's bands and by opening a bond to trap two carriers. Here it's narrowed by a deeper trap, which separate runs found by relaxing a guest's charged form without the guest.", "r²SCAN": {"crystal's_gap": 4.38, "in_the_perfect_crystal": {"+1/0": 0.69, "0/−1": 1.94}, "window": [0.06, 3.38], "at_the_core": {"0/−1": 1.64, "−1/−2": 3.05}, "binding_eV_with_the_Fermi_level_at_the_window's_ends": [8.09, 9.35]}, "HSE06": {"crystal's_gap": 5.29, "in_the_perfect_crystal": {"+1/0": 1.15, "0/−1": 2.49, "−1/−2": 5.09}, "window": [0.05, 4.2], "at_the_core": {"+1/0": 0.36, "0/−1": 2.18, "−1/−2": 3.58}, "binding_eV_with_the_Fermi_level_at_the_window's_ends": [7.99, 9.72]}}, "by_place": {"about": "r²SCAN's binding at each unlike place that it relaxed, with the charge +1 there and in the perfect crystal.", "columns": ["x from the core's middle (Å)", "y", "the clean site's volume (% over the crystal's)", "nearest atoms", "binding (eV)"], "rows": [[-1.4, -1.2, 13.0, "5 C at 1.61–2.00 Å", 8.05], [0.2, -0.9, 11.4, "3 C at 1.43–1.55 Å", 7.66]]}, "structures_in_r²SCAN": {"about": "Of the main states. Atoms are given in Å from the guest, with z along the line, and at the core y normal to {111}. The crystal's nearest neighbours are 1.54 Å apart. An interstitial's clean site is the six nearest atoms of the clean cell. A Löwdin charge depends on its basis, and suits only a comparison of the two places.", "clean_core": {"period_ang": 5.03, "in_5.03_ang_of_line": {"rings_of_3_4_5_or_7_atoms": {"5": 5, "7": 6}, "atoms_without_their_four_usual_neighbours": {}}, "shortest_and_longest_bonds_ang": {"C–C": [1.45, 1.84]}, "least_and_greatest_bond_angle_deg": [93, 139]}, "at_the_core": {"ang_from_the_core's_middle": 1.7, "side": "away from the extra half-plane (stretched)", "clean_site's_Voronoi_volume_percent_over_the_crystal's": 13.1, "electron's_potential_energy_at_the_clean_site_over_the_far_atoms'_eV": -0.39, "nearest_atoms": "4 C at 1.60–1.93 Å", "host_atoms_that_moved_over_0.3_bonds": 2, "Lowdin_charge_e": 0.01, "moment_added_to_the_cell_muB": 0.0, "guest's_Hirshfeld_moment_muB": -0.01, "charge_correction_eV": 0.2, "atoms": ["B 0.00 0.00 0.00", "C 0.70 -0.61 -1.30", "C 0.31 1.58 0.05", "C 0.85 -0.58 1.26", "C -1.85 -0.52 -0.19", "C -1.03 0.26 2.16", "C -0.29 2.19 -1.26", "C 0.33 0.11 2.52", "C 0.05 -0.02 -2.55", "C 0.64 -2.14 1.22", "C -0.12 2.18 1.38", "C 0.61 -2.17 -1.32", "C 2.30 -0.12 -1.23", "C 2.36 -0.12 1.27", "C 1.88 1.98 0.09", "C -1.73 -2.13 -0.18"]}, "in_the_perfect_crystal": {"nearest_atoms": "4 C at 1.59–1.62 Å", "host_atoms_that_moved_over_0.3_bonds": 3, "Lowdin_charge_e": -0.04, "moment_added_to_the_cell_muB": 0.0, "guest's_Hirshfeld_moment_muB": 0.01, "charge_correction_eV": 0.21, "atoms": ["B 0.00 0.00 0.00", "C -0.73 0.52 -1.31", "C 1.51 0.52 -0.04", "C 0.01 -1.60 -0.03", "C -0.79 0.31 1.37", "C 2.21 -0.02 1.21", "C -2.16 -0.02 -1.29", "C 0.01 -0.02 -2.55", "C 0.74 -2.10 1.23", "C -0.44 2.39 0.76", "C -1.44 -2.10 -0.03", "C 0.01 -0.12 2.55", "C -2.22 -0.12 1.27", "C 2.21 -0.01 -1.30", "C 0.74 -2.09 -1.28", "C -0.98 1.67 1.69", "C -0.70 2.06 -1.41", "C 1.58 2.06 -0.12"]}}, "run_times": ["r²SCAN relaxation of the host alone in the dipole's cell, with a search for lower electronic states, in our DFT code (576 atoms): 324 s on 8 vCPUs (AMD EPYC).", "a search of a defect's sites and shapes, with the learned potential PET-MAD, 2 runs (576 atoms): 736 to 893 s each on 16 vCPUs (Intel Xeon).", "r²SCAN relaxation of the defect in the dipole's cell, with a search for lower electronic states, in our DFT code, 17 runs (577 atoms): 16 to 61 s each on one H100.", "relaxations with a learned potential, and not DFT, 22 runs (577 atoms): 11 to 45 s each on one shared H100.", "r²SCAN relaxation of the host after the guest has left, in the dipole's cell, with a search for lower electronic states, in our DFT code, 10 runs (576 atoms): 15 to 121 s each on one H100.", "HSE06 single point of the defect in the dipole's cell, with a search for lower electronic states, in our DFT code, 5 runs (577 atoms): 22 to 35 s each on one H100.", "HSE06 single point of the host alone in the dipole's cell, with a search for lower electronic states, in our DFT code (576 atoms): 25 s on one H200.", "r²SCAN relaxation of carriers that the clean core traps, in the dipole's cell, with a search for lower electronic states, in our DFT code, 2 runs (576 atoms): 323 to 1,879 s each on 8 vCPUs (AMD EPYC).", "dielectric-dependent r²SCAN hybrid single point of the defect in the dipole's cell, with a search for lower electronic states, in our DFT code (577 atoms): 27 s on one H100.", "dielectric-dependent r²SCAN hybrid single point of the host alone in the dipole's cell, with a search for lower electronic states, in our DFT code (576 atoms): 32 s on one H200.", "r²SCAN relaxation of the host alone in the perfect supercell, with a search for lower electronic states, in our DFT code (576 atoms): 261 s on 8 vCPUs (AMD EPYC).", "r²SCAN relaxation of the defect in the perfect supercell, with a search for lower electronic states, in our DFT code, 24 runs (577 atoms): 14 to 65 s each on one H100.", "HSE06 single point of the defect in the perfect supercell, with a search for lower electronic states, in our DFT code, 4 runs (577 atoms): 22 to 45 s each on one H100.", "HSE06 single point of the host alone in the perfect supercell, with a search for lower electronic states, in our DFT code (576 atoms): 25 s on one H200.", "dielectric-dependent r²SCAN hybrid single point of the defect in the perfect supercell, with a search for lower electronic states, in our DFT code (577 atoms): 27 s on one H100.", "dielectric-dependent r²SCAN hybrid single point of the host alone in the perfect supercell, with a search for lower electronic states, in our DFT code (576 atoms): 42 s on one H200."]}